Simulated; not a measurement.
{"formula": "VFe2Zn", "space_group": "Fm-3m", "property": "plasma frequency and Fermi velocity", "method": {"name": "r²SCAN", "program": "The DFT code and BoltzTraP2 26.3.1", "known_error": "In our tests on 28 metals, its plasma frequencies missed the measured ones by 13% in the median and were mostly too high, most of all in the magnets Fe and FeSn, at 1.7 and 2.6 times the measured."}, "notes": ["BoltzTraP2 interpolated the bands from 145 irreducible k-points. The sums over the Fermi surface are at 300 K, without spin–orbit coupling. The plasma frequency is Drude's, unscreened. All electrons are taken to have one mean free path λ, which isn't calculated. Correlations that make electrons heavier are left out.", "These are the figures of the magnetic order that is given, and can change much with that order.", "The remaining notes are on the crystal's structure and ground state.", "r²SCAN puts the magnetic metals Cr, Fe and Co too low in energy beside many of their compounds, so one that has been made can seem unstable, most of all where that element is among its competing phases.", "r²SCAN can give a metal moments that are too large, or that the real one lacks, and can choose the wrong order."], "values": {"plasma_frequency_eV": 4.01, "rms_fermi_velocity_1e5_m_per_s": 2.44, "resistivity_times_mean_free_path_1e-16_ohm_m2": 9.34, "spin_polarisation_of_current_percent": 48}, "structure": {"cell": {"a": 5.875}, "sites": [["V", "4a", 0, 0, 0], ["Fe", "8c", 0.25, 0.25, 0.25], ["Zn", "4b", 0.5, 0.5, 0.5]], "relaxed_in": "r²SCAN", "starting_structure": "a calculated one from the Alexandria database"}, "ground_state": {"method": "r²SCAN", "program": "dft", "energy_above_hull_meV_per_atom": 146, "magnetic_order": "ferrimagnetic"}, "notes_on_the_results": {"notes": ["The mean plasma frequency is 3.45 eV for the majority spin and 2.04 eV for the minority spin, which add in squares. In these sums the two spins have 0.29 and 1.01 states per eV and atom, with root-mean-square velocities of 4.44 and 1.41 × 10⁵ m/s. With one relaxation time, the current's spin polarisation is 48%, in favour of the majority spin."]}, "run_times": {"this_property": ["r²SCAN single point with band energies, 3 runs (4 atoms, 16×16×16 k-mesh, spin-polarised): from 17 s (bands at 320 k-points) to 26 s (bands at 56 k-points) on 4 vCPUs (Intel Xeon), summing to 64 s.", "BoltzTraP2, band interpolation and Boltzmann transport, 2 runs (4 atoms, 8 bands): 12 s (145 irreducible k-points) and 16 s (56 irreducible k-points) on 4 vCPUs (AMD EPYC).", "Together these used 6.1 vCPU-minutes."]}}